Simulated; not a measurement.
{"formula": "Ca2YWO6", "space_group": "P2_1/c", "property": "effective masses", "method": {"name": "r²SCAN+U without spin–orbit coupling or phonons, as the bare bands' conductivity masses, averaged over each edge's carriers at 300 K", "program": "The DFT code and BoltzTraP2 26.3.1", "known_error": "We have no test on magnets, whose masses depend strongly on the functional and the U."}, "notes": ["A carrier's mass is the harmonic mean over directions.", "The distance to the next band is the least at one k-point, among the states within 0.1 eV of the edge.", "A density-of-states mass is that of one band with both spins which would hold as many carriers.", "Spin–orbit coupling on its heavy atoms can change the masses markedly.", "The moments are held in their order, which a real crystal may have lost at 300 K. Another order, even of nearly the same energy, can halve or double a heavy mass.", "These masses can depend strongly on the U, and with the same U two codes differed by a quarter in one of our tests. Real carriers in such a crystal may hop as small polarons, which are left out.", "Coordinates of k are in the reciprocal axes of the conventional cell.", "The remaining notes are on the crystal's structure and ground state.", "The gap in r²SCAN+U may be too narrow, but a U on Mo or W can also open a gap in a crystal that is really a metal.", "The magnetic orders were compared without spin–orbit coupling, which is strong on W, and can change which is lowest.", "r²SCAN+U can choose the wrong magnetic order, or give one to a crystal that really has none.", "A U can give moments to a compound with one d electron that really has none, as it does the metal SrVO₃, and VO₂, whose ions really pair."], "caution": "The crystal's structure or ground state is in some doubt; see the notes after the results.", "structure": {"cell": {"a": 5.567, "b": 5.792, "c": 9.861, "beta": 125.2}, "sites": [["Ca", "4e", 0.2396, 0.056, 0.7505], ["Y", "2a", 0, 0, 0], ["W", "2d", 0.5, 0, 0.5], ["O", "4e", 0.1644, 0.1759, 0.4495], ["O", "4e", 0.2572, 0.7092, 0.4363], ["O", "4e", 0.3773, 0.0488, 0.2654]], "relaxed_in": "r²SCAN+U (U = 3 eV on W)", "starting_structure": "a calculated one from the Alexandria database"}, "values": {"electron_mass_mₑ": 1.2, "electron_masses_by_direction_mₑ": {"along b": 0.75, "along a": 1.0, "normal to the ab plane": 6.7}, "electron_density_of_states_mass_mₑ": 0.99, "effective_density_of_conduction_states_at_300_K_per_cm3": 2.5e+19, "conduction_bottom_at": "Γ", "distance_to_the_next_conduction_band_of_its_spin_eV": 0.0, "distance_to_the_conduction_bottom_of_the_other_spin_eV": 0.4, "hole_mass_mₑ": 2.6, "hole_masses_by_direction_mₑ": {"at 13° from c": 1.9, "along b": 2.2, "at 13° from the normal to the bc plane": 5.8}, "hole_density_of_states_mass_mₑ": 1.7, "effective_density_of_valence_states_at_300_K_per_cm3": 5.8e+19, "valence_top_at": "zone-boundary point k = (0.5, 0, −1)", "distance_to_the_next_valence_band_of_its_spin_eV": 0.11, "distance_to_the_valence_top_of_the_other_spin_eV": 2.52}, "ground_state": {"method": "r²SCAN+U", "program": "dft", "energy_above_hull_meV_per_atom": 61, "magnetic_order": "ferromagnetic", "kind_of_order_is_decided_in_this_method": false}, "notes_on_the_results": {"notes": ["The remaining notes are on the crystal's structure and ground state.", "The lowest calculated mixture of competing phases rests on the fitted energy of W, with which that metal's compounds are usually off by 0.1 eV for each of its atoms, and seldom by over 0.3. Alloys and other metal-rich compounds of W are left out in r²SCAN+U, and one of them might lower the mixture.", "The magnetic order is undecided, since the lowest states are too close to rank with confidence.", "The gap depends on the order: in r²SCAN+U and on the same k-points, another state, with opposed spins and no net moment, has a gap that is 0.35 eV wider."]}, "run_times": {"this_property": ["r²SCAN+U single point with band energies, 5 runs (20 atoms, 160 k-points, spin-polarised): from 28 s (bands at 63 k-points) to 75 s (bands at 320 k-points) on 16 vCPUs (AMD EPYC), summing to 4.8 min.", "BoltzTraP2, band interpolation and Boltzmann transport (20 atoms, 7 bands, 566 irreducible k-points): 7 s on 4 vCPUs (AMD EPYC).", "Together these used 77 vCPU-minutes."]}}